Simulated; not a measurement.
{"formula": "KGeNbO5", "space_group": "C2/c", "property": "effective masses", "method": {"name": "r²SCAN without spin–orbit coupling or phonons, as the bare bands' conductivity masses, averaged over each edge's carriers at 300 K", "program": "The DFT code and BoltzTraP2 26.3.1", "known_error": "We have no test on bands as narrow as its holes', whose masses depend strongly on the functional, and whose real carriers often hop as small polarons, while in our tests the electrons' masses of 12 semiconductors were 8% off HSE06's."}, "notes": ["A carrier's mass is the harmonic mean over directions.", "The distance to the next band is the least at one k-point, among the states within 0.1 eV of the edge.", "Coordinates of k are in the reciprocal axes of the conventional cell.", "The remaining notes are on the crystal's structure and ground state.", "In a wide-gap oxide of Ti, V, Nb, Ta, Mo or W, the gap in r²SCAN is typically 0 to 15% below the measured edge of absorption, by our tests."], "values": {"electron_mass_mₑ": 1.2, "electron_masses_by_direction_mₑ": {"at 2° from c": 0.61, "along b": 1.9, "at 2° from the normal to the bc plane": 3.3}, "electron_density_of_states_mass_mₑ": 1.4, "effective_density_of_conduction_states_at_300_K_per_cm3": 4.2e+19, "conduction_bottom_at": "Γ", "distance_to_the_next_conduction_band_eV": 0.31, "hole_mass_mₑ": 4.1, "hole_masses_by_direction_mₑ": {"at 14° from the normal to the bc plane": 2.8, "at 14° from c": 3.6, "along b": 9.2}, "hole_density_of_states_mass_mₑ": 6.1, "effective_density_of_valence_states_at_300_K_per_cm3": 3.7e+20, "valence_top_at": "near k = (0.42, 0.01, −0.12)", "distance_to_the_next_valence_band_eV": 0.04}, "structure": {"cell": {"a": 7.046, "b": 9.225, "c": 7.499, "beta": 115.39}, "sites": [["K", "4e", 0, 0.3294, 0.25], ["Ge", "4e", 0, 0.688, 0.25], ["Nb", "4a", 0, 0, 0], ["O", "4e", 0, 0.0542, 0.25], ["O", "8f", 0.0866, 0.2018, 0.608], ["O", "8f", 0.2035, 0.4282, 0.9019]], "relaxed_in": "r²SCAN", "starting_structure": "a calculated one from the Alexandria database"}, "ground_state": {"method": "r²SCAN", "program": "dft", "energy_above_hull_meV_per_atom": 20, "magnetic_order": "none"}, "run_times": {"this_property": ["r²SCAN single point with band energies, 5 runs (16 atoms, 45 k-points): from 7 s (bands at 264 k-points) to 35 s (bands at 320 k-points) on 16 vCPUs, summing to 83 s.", "r²SCAN single point with band energies (16 atoms, 45 k-points, bands at 1 k-point): 16 s on 4 vCPUs (Intel Xeon).", "BoltzTraP2, band interpolation and Boltzmann transport (16 atoms, 8 bands, 607 irreducible k-points): 8 s on 4 vCPUs (AMD EPYC).", "Together these used 24 vCPU-minutes."]}}